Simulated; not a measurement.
{"formula": "Pb2EuI6", "space_group": "R-3m", "property": "refractive index and optical absorption", "method": {"name": "r²SCAN+rVV10 by independent particles, moved to HSE06's gap, without excitons, local fields, phonons or spin–orbit coupling", "program": "dft", "known_error": "In our test on PbTe, whose gap spin–orbit coupling nearly closes, this method falsely made it a solar cell of 28% efficiency."}, "notes": ["Spin–orbit coupling, which is left out, may change the gap and this spectrum.", "The onsets share the error of HSE06's gap. In our tests on three rock-salt chalcogenides of divalent europium, HSE06's gap was 1 to 1.5 eV narrower than the measured one, and we have no test on its other compounds.", "The remaining notes are on the crystal's structure and ground state.", "r²SCAN can make the volume of a compound of divalent Eu 5% too small.", "r²SCAN puts europium's filled 4f states too high, so the real gap may be much wider than r²SCAN's.", "With spin–orbit coupling a gap in r²SCAN+rVV10 is usually too narrow, so it needn't be nearer the real one than the gap without.", "r²SCAN+rVV10 can choose the wrong magnetic order, or give one to a crystal that really has none."], "caution": "Some of these results are doubtful; see the notes after them.", "values": {"refractive_index_at_long_wavelengths": 2.15, "electronic_permittivity": 4.6, "refractive_index_at_589_nm": 2.24, "refractive_index_at_589_nm_by_polarisation": {"across c": 2.26, "along c": 2.19}, "birefringence_at_long_wavelengths": 0.05, "birefringence_at_589_nm": 0.069, "abbe_number": null, "onset_of_direct_absorption_at_1_per_μm_eV": 2.79, "onset_above_band_gap_eV": 0.58, "onset_of_direct_absorption_at_10_per_μm_eV": 5.08, "direct_absorption_at_589_nm_per_μm": 0, "efficiency_of_an_ideal_solar_cell_0.5_μm_thick_by_direct_absorption_percent": 6.7}, "structure": {"cell": {"a": 4.59, "c": 63.323}, "sites": [["Pb", "6c", 0, 0, 0.4447], ["Eu", "3a", 0, 0, 0], ["I", "6c", 0, 0, 0.0819], ["I", "6c", 0, 0, 0.1926], ["I", "6c", 0, 0, 0.3042]], "relaxed_in": "r²SCAN+rVV10", "starting_structure": "a calculated one, made by putting other elements into a structure from the Materials Project or the Crystallography Open Database and relaxing it with the learned potential PET-OMat"}, "ground_state": {"method": "r²SCAN+rVV10", "program": "dft", "energy_above_hull_meV_per_atom": 4, "magnetic_order": "ferromagnetic", "kind_of_order_is_decided_in_this_method": false}, "notes_on_the_results": {"notes": ["Spin–orbit coupling takes much of r²SCAN+rVV10's gap, so this spectrum, which lacks it, may be far from the real one.", "Every transition is moved up by 1.77 eV, which makes the least direct gap 2.21 eV, as in HSE06. That is also its band gap.", "The transition across r²SCAN+rVV10's least direct gap, at Γ, is forbidden or nearly so: its Kane energy 2|p|²/m is under 0.01 eV. The first transition at that point whose mean Kane energy is 1 eV or more lies 2.27 eV higher.", "Direct absorption that is under 1 per μm, but can still matter in a thick piece, begins at the least direct gap of 2.21 eV.", "Some polarisation reaches 1 per μm at 2.78 eV, and at 2.88 eV all of them do, a spread of 0.10 eV. By axis, it is first reached at 2.78 eV across c and 2.88 eV along c.", "Up to 9 eV, the mean ε₂, smoothed by 0.1 eV, has peaks of 0.56 at 3.0 eV and 14 at 6.4 eV.", "The mean index rises by 0.0864 from 656 to 486 nm, for an Abbe number of 14.3, which doesn't count, since the crystal absorbs at or near those wavelengths.", "Sunlight (AM1.5G) offers 10.4 mA/cm² above the band gap of 2.21 eV, of which a film 500 nm thick on a mirror, with no reflection at its front, absorbs 3.9. With only the radiative loss of a perfect absorber with that gap, a film's efficiency would be 6.7%. That is as uncertain as the absorption near the edge.", "The shift exceeds the gap that it corrects, so the strength of the absorption near the edge is uncertain. Where that absorption is strong, the index is uncertain too, even at long wavelengths. In a magnet one shift for all transitions is crude, and those within an ion's own shell, which colour many such crystals, are missing. Local fields would lower the index and the absorption most for light polarised perpendicular to its layers. In our tests on four layered semiconductors, that index less the one within the layers was 0.2 to 0.6 too high, so a large birefringence may be half the real one, and a small one many times too small or of the wrong sign. With Pb, spin–orbit coupling could lower the edge by anything from almost nothing to about 1.2 eV, and no value from this spectrum is corrected for that. If p, d or f levels of Pb and I form a band edge, spin–orbit coupling mixes them, which can brighten a weak or forbidden transition, though not one that parity forbids, and can shrink the spread between polarisations. r²SCAN+rVV10 misplaces the f levels of Eu, so the transitions from or to them are unreliable.", "The remaining notes are on the crystal's structure and ground state.", "The magnetic order is undecided, since the lowest states are too close to rank with confidence."]}, "run_times": {"this_property": ["HSE06 single point with band energies (9 atoms, 25 k-points, bands at 5 k-points, spin-polarised): 88 s on 16 vCPUs (Intel Xeon).", "r²SCAN+rVV10 single point with independent-particle optics (9 atoms, 128 k-points, 153 bands, k·p interpolation between the k-points, spin-polarised): 70 s on 16 vCPUs (Intel Xeon).", "r²SCAN+rVV10 single point with independent-particle optics (9 atoms, 128 k-points, 1 k-point for the optics, 26 empty bands, spin-polarised): 29 s on 16 vCPUs (AMD EPYC).", "Together these used 50 vCPU-minutes."]}}